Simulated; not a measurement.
{"material": "amorphous Zn₀.₉Hf₀.₁O₀.₆₇N₀.₂₉ on GaN", "family": "amorphous insulators on GaN and silicon carbide", "design": {"channel": "GaN", "host": "Zn", "guest": "Hf", "share": 0.1, "nitrogen": 0.3}, "what": "one cell of amorphous Zn₀.₉Hf₀.₁O₀.₆₇N₀.₂₉", "formula": "Hf7Zn63N20O47", "method": "Quenched from the melt with the learned potential PET-MAD, which also gave the vibrations, and relaxed with its cell in r²SCAN (our DFT code). The gap with vibrations is from one snapshot, so its difference from the gap at rest is noisy. A gap is at Γ. It passes over one filled level for every 20 anions, and up to as many empty ones that are spread over fewer than ten atoms. The optical permittivity is from r²SCAN in VASP.", "check_against_measurements": {"summary": "Barriers for holes were compared with 18 photoemission values from three groups, mostly of simple oxides on GaN. A change of insulator within one group's values was 0.63 eV off, against 1.03 eV for predicting no change, but among the metal oxides alone it was hardly better than predicting no change. Barriers for electrons failed the same check (1.6 eV off, no better than no change), and oxynitrides, the interface's own dipole and the other properties are unchecked.", "properties": {"barrier for holes": {"bar": "missed, with an error in a change of 0.63 eV, where 0.5 was allowed and predicting no change gives 1.03", "least_change_taken_as_resolved": "0.65 eV"}}, "failed": {"barrier for electrons": "an error in a change of 1.63 eV, against a bar of 0.50 and 1.60 for predicting no change"}}, "known_limit": "Against 12 measured cases on GaN and SiC, ten of this method's conduction edges were within about 0.8 eV, as often high as low. MgO's was about 3 eV too low, and that of an oxide of Al and Ti 1.5 eV too high. So a change in the barrier for electrons between insulators was no better than predicting none.", "caveats": ["By our own rule, a cell is partly crystallised if its cations' strongest Bragg peak is over half a perfect crystal's. Glassy ones have 0.15 to 0.4 of it, and some lie between.", "The hybrid's gaps of these glasses can miss those of real films by about 2 eV either way. Silica's is 9.9 eV against a measured 8.9 (Afanas'ev and Stesmans, 2000), and MgO's barriers on GaN are 2.3 eV for holes and 0.1 for electrons, against a measured 1.2 and 2.8 (Supardan and colleagues, 2019)."], "quench_ps": 14.7, "partly_crystallised": false, "density_g_cm3": 5.764, "optical_permittivity_zz": 4.69, "gap_ev": {"r2scan": 1.325, "hse06": 2.285, "dielectric_dependent_pbe0": 2.703, "dielectric_dependent_pbe0_with_vibrations": 2.541}, "cations": {"Hf": {"anions_around": 5.143, "median_bond_angstrom": 2.075}, "Zn": {"anions_around": 3.476, "median_bond_angstrom": 1.962}}, "largest_force_left_ev_angstrom": 0.025, "structure_from_learned_potential": {"lattice_angstrom": [[12.257, 0.0, 0.0], [0.0, 12.257, 0.0], [0.0, 0.0, 12.257]], "sites_fractional": [["Zn", 0.4656, 0.275, 0.9661], ["Zn", 0.8691, 0.9979, 0.0272], ["Hf", 0.6719, 0.1647, 0.1287], ["N", 0.9359, 0.379, 0.9277], ["Zn", 0.387, 0.9638, 0.5405], ["Hf", 0.4774, 0.7842, 0.7963], ["Zn", 0.2362, 0.1068, 0.3696], ["O", 0.765, 0.0216, 0.14], ["N", 0.377, 0.2202, 0.8453], ["O", 0.7143, 0.4028, 0.6213], ["Zn", 0.1027, 0.6436, 0.0251], ["N", 0.8858, 0.8459, 0.7303], ["O", 0.6926, 0.39, 0.3992], ["Zn", 0.6693, 0.886, 0.1414], ["Zn", 0.9669, 0.6652, 0.3871], ["Zn", 0.8862, 0.7565, 0.0575], ["O", 0.3061, 0.629, 0.361], ["Zn", 0.8198, 0.3399, 0.1673], ["Zn", 0.5842, 0.9744, 0.6509], ["O", 0.3996, 0.9625, 0.7112], ["Zn", 0.2268, 0.6695, 0.8407], ["Hf", 0.9344, 0.1416, 0.4979], ["N", 0.5382, 0.5707, 0.4724], ["Zn", 0.7927, 0.0195, 0.298], ["O", 0.6477, 0.1191, 0.3028], ["Zn", 0.5947, 0.291, 0.3203], ["Zn", 0.0228, 0.3546, 0.803], ["Hf", 0.4729, 0.6039, 0.2967], ["O", 0.3219, 0.8029, 0.8585], ["Zn", 0.2584, 0.9292, 0.7925], ["O", 0.9478, 0.2967, 0.4461], ["O", 0.4862, 0.468, 0.7511], ["O", 0.6801, 0.4938, 0.9654], ["O", 0.4565, 0.7062, 0.6628], ["Zn", 0.3483, 0.3364, 0.3301], ["O", 0.5159, 0.7633, 0.3655], ["N", 0.4367, 0.4186, 0.0213], ["O", 0.2576, 0.4453, 0.8479], ["Zn", 0.5994, 0.8844, 0.4101], ["Zn", 0.5122, 0.7344, 0.04], ["O", 0.5575, 0.1518, 0.0136], ["Zn", 0.8597, 0.9851, 0.7946], ["O", 0.202, 0.2966, 0.0354], ["Zn", 0.6365, 0.9151, 0.9047], ["O", 0.0442, 0.5318, 0.3409], ["N", 0.7768, 0.1737, 0.5548], ["Zn", 0.0432, 0.3604, 0.3412], ["Zn", 0.2192, 0.7553, 0.3974], ["O", 0.711, 0.883, 0.3035], ["O", 0.3224, 0.0788, 0.0296], ["Zn", 0.9492, 0.7608, 0.8453], ["Zn", 0.6677, 0.1427, 0.8821], ["O", 0.9736, 0.2968, 0.195], ["O", 0.3017, 0.3353, 0.6095], ["O", 0.1372, 0.2446, 0.8096], ["Zn", 0.0938, 0.9523, 0.0004], ["Zn", 0.0619, 0.1135, 0.761], ["Zn", 0.197, 0.2597, 0.1923], ["O", 0.7215, 0.6302, 0.711], ["Hf", 0.2703, 0.4567, 0.002], ["Zn", 0.0058, 0.9306, 0.3797], ["Zn", 0.0318, 0.3575, 0.0573], ["O", 0.0676, 0.1653, 0.6044], ["Zn", 0.666, 0.1067, 0.469], ["O", 0.1612, 0.0303, 0.8658], ["N", 0.2388, 0.6294, 0.6866], ["O", 0.4167, 0.9908, 0.2331], ["Hf", 0.2387, 0.1748, 0.9247], ["N", 0.933, 0.0662, 0.3416], ["O", 0.0055, 0.9841, 0.5316], ["Zn", 0.4399, 0.84, 0.2396], ["Zn", 0.4489, 0.7025, 0.506], ["O", 0.9154, 0.1293, 0.8037], ["Zn", 0.0061, 0.8794, 0.6471], ["Hf", 0.6673, 0.2498, 0.6656], ["O", 0.6172, 0.5677, 0.2158], ["Zn", 0.6846, 0.6188, 0.4816], ["Zn", 0.9225, 0.194, 0.9472], ["O", 0.0013, 0.091, 0.0479], ["N", 0.2008, 0.3639, 0.3095], ["O", 0.8412, 0.4988, 0.1708], ["Zn", 0.2942, 0.7572, 0.0823], ["O", 0.7557, 0.0159, 0.9105], ["N", 0.5486, 0.0007, 0.4959], ["O", 0.8445, 0.6582, 0.9307], ["O", 0.4443, 0.4459, 0.2753], ["Zn", 0.7242, 0.5827, 0.0912], ["Zn", 0.7701, 0.37, 0.9302], ["Zn", 0.0989, 0.8043, 0.2102], ["O", 0.0585, 0.6472, 0.8711], ["N", 0.1703, 0.1133, 0.2376], ["O", 0.4538, 0.2306, 0.3704], ["Zn", 0.1399, 0.521, 0.6772], ["Zn", 0.6243, 0.5156, 0.6898], ["Zn", 0.2066, 0.5177, 0.3284], ["O", 0.006, 0.6922, 0.1379], ["N", 0.658, 0.3203, 0.1782], ["Zn", 0.4329, 0.103, 0.7672], ["Zn", 0.1635, 0.0333, 0.5679], ["Zn", 0.3592, 0.3519, 0.756], ["Zn", 0.94, 0.5358, 0.9095], ["O", 0.6911, 0.2858, 0.8236], ["O", 0.7504, 0.742, 0.1322], ["Zn", 0.3805, 0.5652, 0.6938], ["Zn", 0.2425, 0.7672, 0.6215], ["Zn", 0.9916, 0.5409, 0.1923], ["Zn", 0.1564, 0.2923, 0.6275], ["O", 0.9527, 0.8737, 0.9728], ["O", 0.5898, 0.1135, 0.7351], ["Zn", 0.5638, 0.42, 0.5048], ["O", 0.7898, 0.2274, 0.0306], ["Zn", 0.4831, 0.075, 0.3475], ["O", 0.0495, 0.4084, 0.662], ["Zn", 0.2519, 0.0048, 0.1592], ["Zn", 0.7623, 0.7345, 0.2893], ["O", 0.5333, 0.2797, 0.5755], ["Zn", 0.5441, 0.4258, 0.1408], ["Zn", 0.4577, 0.0121, 0.0561], ["Zn", 0.8067, 0.3449, 0.4984], ["N", 0.811, 0.6356, 0.396], ["N", 0.4197, 0.7064, 0.1629], ["Zn", 0.7442, 0.7833, 0.7105], ["O", 0.3273, 0.8166, 0.4989], ["N", 0.6196, 0.8682, 0.7564], ["Zn", 0.5128, 0.5139, 0.9178], ["O", 0.2599, 0.6251, 0.9931], ["Zn", 0.7471, 0.5079, 0.3063], ["N", 0.1873, 0.8699, 0.1021], ["Zn", 0.3869, 0.2239, 0.5327], ["N", 0.297, 0.09, 0.5054], ["N", 0.5418, 0.6707, 0.9007], ["N", 0.555, 0.8934, 0.0348], ["Zn", 0.0095, 0.1286, 0.2109], ["O", 0.1141, 0.4908, 0.0862], ["N", 0.0694, 0.789, 0.3642], ["O", 0.1621, 0.8971, 0.6629], ["Zn", 0.6972, 0.6331, 0.8722]]}, "structure_after_r2scan": {"lattice_angstrom": [[11.981, 0.188, -0.048], [0.188, 12.378, 0.182], [-0.048, 0.182, 12.44]], "sites_fractional": [["Zn", 0.464, 0.2774, 0.9622], ["Zn", 0.87, 0.0004, 0.0256], ["Hf", 0.6743, 0.1655, 0.129], ["N", 0.9301, 0.3823, 0.9234], ["Zn", 0.3937, 0.9625, 0.5418], ["Hf", 0.4739, 0.7891, 0.7954], ["Zn", 0.2389, 0.1102, 0.3706], ["O", 0.766, 0.0192, 0.1398], ["N", 0.3771, 0.219, 0.8449], ["O", 0.7247, 0.3961, 0.6253], ["Zn", 0.1002, 0.6455, 0.0242], ["N", 0.8855, 0.8509, 0.7272], ["O", 0.6921, 0.3887, 0.4031], ["Zn", 0.6671, 0.8887, 0.1425], ["Zn", 0.9666, 0.6625, 0.3855], ["Zn", 0.8825, 0.7585, 0.0545], ["O", 0.3042, 0.6293, 0.3605], ["Zn", 0.8193, 0.3414, 0.173], ["Zn", 0.5933, 0.9707, 0.654], ["O", 0.4019, 0.9628, 0.7167], ["Zn", 0.2266, 0.6713, 0.8399], ["Hf", 0.9377, 0.1399, 0.4906], ["N", 0.5347, 0.5696, 0.4792], ["Zn", 0.7926, 0.0142, 0.2975], ["O", 0.6489, 0.1154, 0.3039], ["Zn", 0.6048, 0.2864, 0.3249], ["Zn", 0.0166, 0.3646, 0.7986], ["Hf", 0.4708, 0.6062, 0.2973], ["O", 0.3161, 0.8042, 0.8628], ["Zn", 0.2553, 0.9335, 0.7939], ["O", 0.9517, 0.2945, 0.4403], ["O", 0.4907, 0.4683, 0.7547], ["O", 0.6793, 0.4955, 0.9703], ["O", 0.4523, 0.7169, 0.6627], ["Zn", 0.3532, 0.334, 0.328], ["O", 0.5187, 0.7607, 0.3648], ["N", 0.4341, 0.4166, 0.0226], ["O", 0.2526, 0.4442, 0.8445], ["Zn", 0.6022, 0.8784, 0.411], ["Zn", 0.5118, 0.735, 0.0393], ["O", 0.5554, 0.1514, 0.0194], ["Zn", 0.8533, 0.986, 0.7931], ["O", 0.1975, 0.2962, 0.0298], ["Zn", 0.6353, 0.9124, 0.9071], ["O", 0.045, 0.5298, 0.3392], ["N", 0.7806, 0.1704, 0.5528], ["Zn", 0.0468, 0.3604, 0.3381], ["Zn", 0.2185, 0.7566, 0.3995], ["O", 0.712, 0.8796, 0.3008], ["O", 0.3158, 0.0802, 0.0318], ["Zn", 0.9495, 0.767, 0.8458], ["Zn", 0.6695, 0.1449, 0.8872], ["O", 0.9752, 0.2963, 0.1903], ["O", 0.3002, 0.3326, 0.6109], ["O", 0.1282, 0.2456, 0.8072], ["Zn", 0.096, 0.954, 0.9996], ["Zn", 0.054, 0.117, 0.7585], ["Zn", 0.1995, 0.2607, 0.1867], ["O", 0.726, 0.6238, 0.7198], ["Hf", 0.265, 0.4555, 0.9968], ["Zn", 0.0053, 0.9302, 0.3754], ["Zn", 0.0263, 0.3577, 0.0523], ["O", 0.0674, 0.1627, 0.6045], ["Zn", 0.6693, 0.1004, 0.4719], ["O", 0.1578, 0.0341, 0.866], ["N", 0.2398, 0.632, 0.6884], ["O", 0.4188, 0.9903, 0.2357], ["Hf", 0.235, 0.1763, 0.9219], ["N", 0.9323, 0.0684, 0.337], ["O", 0.0133, 0.9838, 0.5241], ["Zn", 0.4398, 0.8399, 0.2374], ["Zn", 0.4499, 0.7044, 0.5063], ["O", 0.9044, 0.1307, 0.8034], ["Zn", 0.0059, 0.8856, 0.6437], ["Hf", 0.6721, 0.2454, 0.6674], ["O", 0.6173, 0.566, 0.2184], ["Zn", 0.6827, 0.6164, 0.4792], ["Zn", 0.9224, 0.1961, 0.9423], ["O", 0.0019, 0.0925, 0.0458], ["N", 0.2037, 0.366, 0.2985], ["O", 0.8416, 0.4978, 0.175], ["Zn", 0.2926, 0.7567, 0.0754], ["O", 0.7531, 0.0128, 0.9122], ["N", 0.5565, 0.9923, 0.4993], ["O", 0.8423, 0.6643, 0.9306], ["O", 0.4432, 0.4498, 0.2775], ["Zn", 0.7212, 0.5819, 0.0938], ["Zn", 0.7625, 0.3684, 0.9288], ["Zn", 0.0968, 0.8044, 0.2106], ["O", 0.0584, 0.6498, 0.8717], ["N", 0.1728, 0.1166, 0.239], ["O", 0.461, 0.2287, 0.3756], ["Zn", 0.1458, 0.5206, 0.6825], ["Zn", 0.6349, 0.5075, 0.6944], ["Zn", 0.2105, 0.5169, 0.3253], ["O", 0.0074, 0.6941, 0.1379], ["N", 0.6598, 0.3182, 0.1816], ["Zn", 0.4379, 0.1016, 0.7699], ["Zn", 0.1689, 0.0333, 0.5673], ["Zn", 0.3617, 0.3532, 0.7537], ["Zn", 0.937, 0.5393, 0.9086], ["O", 0.6795, 0.2873, 0.8246], ["O", 0.7463, 0.7401, 0.1303], ["Zn", 0.3878, 0.5713, 0.6955], ["Zn", 0.2476, 0.7705, 0.6232], ["Zn", 0.9939, 0.5421, 0.1912], ["Zn", 0.1522, 0.2905, 0.6309], ["O", 0.9536, 0.8742, 0.9715], ["O", 0.5969, 0.1093, 0.7344], ["Zn", 0.5623, 0.4192, 0.5079], ["O", 0.7853, 0.224, 0.0241], ["Zn", 0.4848, 0.0753, 0.3444], ["O", 0.0501, 0.4147, 0.6596], ["Zn", 0.2506, 0.0046, 0.1627], ["Zn", 0.7592, 0.729, 0.2849], ["O", 0.5356, 0.2806, 0.5793], ["Zn", 0.54, 0.4253, 0.1448], ["Zn", 0.4564, 0.0139, 0.0552], ["Zn", 0.8109, 0.3419, 0.5007], ["N", 0.8097, 0.6308, 0.3954], ["N", 0.4201, 0.7087, 0.1639], ["Zn", 0.7484, 0.7749, 0.7138], ["O", 0.3268, 0.8207, 0.4961], ["N", 0.6236, 0.8636, 0.7632], ["Zn", 0.5097, 0.515, 0.9214], ["O", 0.2604, 0.6228, 0.9927], ["Zn", 0.7489, 0.5053, 0.3099], ["N", 0.1878, 0.8726, 0.1063], ["Zn", 0.3878, 0.2241, 0.5345], ["N", 0.3025, 0.0921, 0.5054], ["N", 0.5337, 0.6705, 0.9014], ["N", 0.5516, 0.8917, 0.0347], ["Zn", 0.0091, 0.1299, 0.2074], ["O", 0.1063, 0.4903, 0.0788], ["N", 0.0646, 0.7866, 0.3627], ["O", 0.1659, 0.9007, 0.6646], ["Zn", 0.6925, 0.6346, 0.876]]}, "run_times": ["r²SCAN and HSE06 on the channel's crystal in our DFT code (4 atoms): 11 s on 16 vCPUs (Intel Xeon).", "melt, quench and vibrations of the glass with PET-MAD, 6 runs (137 atoms): 4,224 to 4,928 s each on 4 vCPUs (AMD EPYC).", "r²SCAN relaxation of the glass in our DFT code, 6 runs (137 atoms): 368 to 1,154 s each on 16 vCPUs (AMD EPYC, Intel Xeon).", "levels of the glass in our DFT code, once with HSE06 and twice with dielectric-dependent PBE0, 6 runs (137 atoms): 830 to 1,463 s each on 16 vCPUs (AMD EPYC, Intel Xeon).", "melt and quench of the insulator on the channel with PET-MAD, 10 runs (325 atoms): 1,208 to 3,700 s each on 16 vCPUs (AMD EPYC).", "r²SCAN relaxation of the stack in our DFT code, 10 runs (415 atoms): 531 to 834 s each on 16 vCPUs (AMD EPYC)."]}